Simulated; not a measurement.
{"formula": "BeSiAsP", "space_group": "I2_12_12_1", "property": "spin–orbit splittings at the band edges", "method": {"name": "r²SCAN with spin–orbit coupling", "program": "dft", "known_error": "In our tests on 11 semiconductors with no atom heavier than tellurium, r²SCAN's split-off energies were typically 5% under the measured ones (in Carrier and Wei, arXiv:cond-mat/0403409), while its gaps are usually too narrow, and its spin splittings have had only one test against measurement (Sakano et al., arXiv:1205.3005)."}, "notes": ["The bands, and so the gap, were made self-consistent with spin–orbit coupling, with no atom moved.", "Coordinates of k are in the reciprocal axes of the conventional cell.", "The remaining notes are on the crystal's structure and ground state.", "The gap in r²SCAN is typically 20 to 30% too narrow, by our tests."], "structure": {"cell": {"a": 5.221, "b": 5.233, "c": 10.415}, "sites": [["Be", "4c", 0, 0.25, 0.119], ["Si", "4c", 0, 0.25, 0.6213], ["As", "4a", 0.7692, 0, 0.25], ["P", "4b", 0.25, 0.0107, 0]], "relaxed_in": "r²SCAN", "starting_structure": "a calculated one from the Open Quantum Materials Database"}, "values": {"r²SCAN_gap_without_the_coupling_eV": 1.16, "r²SCAN_gap_with_the_coupling_eV": 1.1, "valence_top_at": "Γ", "conduction_bottom_at": "zone-boundary point k = (0, 0, 1)", "valence_split_off_energy_eV": 0.19, "valence_spin_splitting_meV": 0, "valence_spin_splitting_coefficient_α_eV_Å": "under 0.05", "conduction_spin_splitting_meV": 0, "conduction_spin_splitting_coefficient_α_eV_Å": "under 0.05"}, "ground_state": {"method": "r²SCAN", "program": "dft", "energy_above_hull_meV_per_atom": 8, "magnetic_order": "none"}, "notes_on_the_results": {"notes": ["Without the coupling, the valence edge at Γ has three levels within 23 meV. With it, the second pair of levels there lies 20 meV lower than the first, and the third 196 meV lower. That fits one threefold level which the crystal field has split, with a split-off energy of 185 meV, though the levels' orbitals weren't examined.", "Without the coupling, the conduction edge isn't a threefold level that lies clear of the other bands, so it gets no split-off energy.", "Spins at the valence edge: the band's two branches lie within 1 meV of each other. Near Γ they have no splitting that is linear in k, or one with a coefficient under 0.05 eV Å.", "Spins at the conduction edge: the band's two branches lie within 1 meV of each other. Near the zone-boundary point k = (0, 0, 1) they have no splitting that is linear in k, or one with a coefficient under 0.05 eV Å."]}, "run_times": {"this_property": ["r²SCAN+SOC single point with band energies (8 atoms, 72 k-points, with a search for the band edges over many further k-points): 28 s on 16 vCPUs (AMD EPYC)."]}}